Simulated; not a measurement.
{"formula": "AgCo5S8", "space_group": "F-43m", "property": "optical response and colour of a metal", "method": {"name": "r²SCAN", "program": "dft", "known_error": "In our tests on 21 metals, its reflectance near 633 nm missed the measured one by 4 percentage points in the median, but by 19 to 28 in copper, TiN and AuAl₂, and in an earlier test by 38 in VN."}, "notes": ["The spectrum is that of independent particles, without local fields or spin–orbit coupling. The free electrons' damping isn't calculated, but taken as 0.1 eV. The transitions between bands are smeared by 0.1 eV, and their lifetimes, which would smooth peaks and dips, are left out.", "A reflectance is a flat surface's at normal incidence, and the colour is that of its mirror reflection in daylight. They and ε are means over polarisations. The film is free-standing and has that mean ε, and the sunlight is AM1.5G. The sphere is far smaller than the wavelength, and a value for a range is a mean over photon energy.", "These are the figures of the magnetic order that is given, and can change much with that order. The plasma energy and colour can be far off if the moments are false.", "The lowest plasmon is taken as the first energy at which ε₁ rises through zero with an ε₂ under 2, or under 5 if that zero is sharp. The strongest peak of energy loss can lie far higher. Over 8 eV ε₁ often grazes zero, so the plasmon can be many eV wide, and another zero could have counted. Its energy hasn't been tested against measurement.", "The remaining notes are on the crystal's structure and ground state.", "Without a U, r²SCAN can turn an insulating sulfide or selenide with moments into a metal, as r²SCAN did GaV₄S₈ in our tests, though most such metals had no gap in HSE06 either.", "r²SCAN can give a metal moments that are too large, or that the real one lacks, and can choose the wrong order."], "caution": "The crystal's structure or ground state is in some doubt; see the notes after the results.", "values": {"unscreened_plasma_energy_of_free_electrons_eV": 1.73, "lowest_plasmon_eV": 22.22, "interband_onset_eV": null, "reflectance_percent": {"450 nm": 40, "550 nm": 42, "633 nm": 41, "650 nm": 41}, "permittivity_at_633_nm": {"ε1": 9.6, "ε2": 13}, "interband_ε2": {"0.5 eV": 23, "0.75 eV": 7.5, "1 eV": 28, "1.25 eV": 15, "1.5 eV": 9.3, "2 eV": 13, "3 eV": 9.7, "5 eV": 4.9}, "colour_CIELAB": {"L*": 70, "a*": 0, "b*": 1, "C*": 1}, "sunlight_absorbed_by_an_opaque_piece_percent": 58, "daylight_through_a_10_nm_film_percent": 32, "absorption_of_a_small_sphere_in_water_um2_per_um3": {"400 to 700 nm": 15, "700 to 1350 nm": 6.0}, "mean_interband_ε2_from_800_to_2500_nm": 15}, "structure": {"cell": {"a": 9.583}, "sites": [["Ag", "4a", 0, 0, 0], ["Co", "4c", 0.25, 0.25, 0.25], ["Co", "16e", 0.6262, 0.6262, 0.6262], ["S", "16e", 0.3865, 0.3865, 0.3865], ["S", "16e", 0.8566, 0.8566, 0.8566]], "relaxed_in": "r²SCAN", "starting_structure": "a guess, made by putting other elements into a known structure and scaling its cell"}, "ground_state": {"method": "r²SCAN", "program": "dft", "energy_above_hull_meV_per_atom": 20, "magnetic_order": "ferromagnetic"}, "notes_on_the_results": {"notes": ["The mean ε₁ first rises through zero at 0.28 eV, but with an ε₂ of 18 that is too damped to count as a plasmon. The lowest zero that is sharp, or has little loss, is the plasmon at 22.22 eV.", "Up to 8 eV, the mean ε₂ of the transitions between bands has local peaks of 24 at 0.5 eV, 28 at 1.0 eV, 14 at 2.1 eV and 11 at 3.8 eV. It is already over 1 at 0.3 eV, the lowest energy that is looked at, so no onset is given. A clear window, in which it stays under 1 just above the plasmon, is looked for only where the plasmon lies under 5 eV.", "Between 0.5 and 5 eV, a small sphere of it in water absorbs with its most prominent peak at 1.40 eV, where its cross-section for each volume is 8.0 μm² per μm³ and ε is 5.6 + 11i. By 5 eV that cross-section has risen further, to 75. The sphere's plasmon needs ε₁ near −3.5 and a small ε₂.", "The remaining notes are on the crystal's structure and ground state.", "The Co ions lie on a symmetry axis and, by a rough count from the net moment, may have their d level partly filled. Uniform strains that split it led to no clearly lower state, but no run started from a Jahn–Teller distortion that alternates from ion to ion. So r²SCAN could have missed a gap that needs such a distortion, or an order of the orbitals or charges."]}, "run_times": {"this_property": ["r²SCAN single point with independent-particle optics (14 atoms, 8×8×8 k-mesh, 92 empty bands, spin-polarised): 12 min on 16 vCPUs (AMD EPYC)."]}}